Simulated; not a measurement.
{"formula": "SrGaNpO6", "space_group": "P-31c", "property": "refractive index and optical absorption", "method": {"name": "r²SCAN by independent particles, moved to HSE06's gap, without excitons, local fields, phonons or spin–orbit coupling", "program": "dft", "known_error": "In our tests on 54 crystals with direct gaps over 1.2 eV, it missed the refractive index measured below the gap by 3% on average, while Abbe numbers were about a quarter too high, and absorption near the edge was often only half the measured."}, "notes": ["The onsets share the error of HSE06's gap. In our three tests on gaps that end in an empty f level, HSE06 without spin–orbit coupling lay 0 to 1.1 eV above the measured optical gap.", "The remaining notes are on the crystal's structure and ground state.", "Where empty 5f levels set the gap, that in r²SCAN can be far narrower than a hybrid functional's, and we haven't tested it against measurement.", "With spin–orbit coupling a gap in r²SCAN is usually too narrow, so it needn't be nearer the real one than the gap without."], "caution": "Some of these results are doubtful; see the notes after them.", "structure": {"cell": {"a": 5.295, "c": 10.807}, "sites": [["Sr", "2b", 0, 0, 0], ["Ga", "2c", "1/3", "2/3", 0.25], ["Np", "2d", "2/3", "1/3", 0.25], ["O", "12i", 0.0037, 0.3722, 0.1481]], "relaxed_in": "r²SCAN", "starting_structure": "a calculated one from the Alexandria database"}, "values": {"refractive_index_at_long_wavelengths": 2.04, "electronic_permittivity": 4.16, "refractive_index_at_589_nm": 2.12, "refractive_index_at_589_nm_by_polarisation": {"across c": 2.17, "along c": 2.01}, "birefringence_at_long_wavelengths": 0.137, "birefringence_at_589_nm": 0.161, "abbe_number": 16, "onset_of_direct_absorption_at_1_per_μm_eV": 3.06, "onset_above_band_gap_eV": 0.09, "onset_of_direct_absorption_at_10_per_μm_eV": 3.96, "direct_absorption_at_589_nm_per_μm": 0, "efficiency_of_an_ideal_solar_cell_0.5_μm_thick_by_direct_absorption_percent": 3.3}, "ground_state": {"method": "r²SCAN", "program": "dft", "energy_above_hull_meV_per_atom": 146, "magnetic_order": "none"}, "notes_on_the_results": {"notes": ["Every transition is moved up by 1.66 eV, which makes the least direct gap 2.97 eV, as in HSE06. That is also its band gap.", "The transition across r²SCAN's least direct gap, at Γ, is forbidden or nearly so: its Kane energy 2|p|²/m is under 0.01 eV. No transition at that point up to 3.0 eV higher has a mean Kane energy of 1 eV.", "The polarisations' onsets lie close together: their spread, from where one reaches 1 per μm to where all do, is 0.01 eV.", "Up to 10 eV, the mean ε₂, smoothed by 0.1 eV, has 7 peaks, of which the lowest in energy and the most prominent are 0.50 at 3.2 eV, 5.7 at 4.6 eV, 2.7 at 6.3 eV and 5.9 at 7.3 eV.", "Sunlight (AM1.5G) offers 2.0 mA/cm² above the band gap of 2.97 eV, of which a film 500 nm thick on a mirror, with no reflection at its front, absorbs 1.3. With only the radiative loss of a perfect absorber with that gap, a film's efficiency would be 3.3%. That is as uncertain as the absorption near the edge.", "The shift exceeds the gap that it corrects, so the strength of the absorption near the edge is uncertain. With an empty 5f shell, the real absorption can begin far under HSE06's gap. UO₃'s begins about 1 eV under it (Wei et al., Chem. Sci. 16, 6744, 2025), and uranyl salts absorb from 2.5 eV (Skrodzki et al., Sci. Rep. 8, 11629, 2018), though our HSE06 gives UO₂F₂ a gap of 5.0 eV. If p, d or f levels of Np form a band edge, spin–orbit coupling mixes them, which can brighten a weak or forbidden transition, though not one that parity forbids. r²SCAN misplaces the f levels of Np, so the transitions from or to them are unreliable.", "Spin–orbit coupling, which is left out, narrows the least direct gap by 0.29 eV, and may move the onsets by as much. The Abbe number would be lower, with the edge so near to blue light."]}, "run_times": {"this_property": ["HSE06 single point with band energies (18 atoms, 75 k-points, bands at 4 k-points): 1.7 min on 16 vCPUs (Intel Xeon).", "r²SCAN single point with independent-particle optics, 2 runs (18 atoms, 75 k-points): 31 s (1 k-point for the optics, 58 empty bands) and 6.6 min (90 empty bands, k·p interpolation between the k-points) on 4 vCPUs (Intel Xeon).", "Together these used 55 vCPU-minutes."]}}